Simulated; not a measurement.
{"step": "AlH(CH3)2* → Al(CH3)2* + H*", "covered_by": "CH3*, 10 in the cell, or 8.6 a nm²", "face": "Al₃Sc(111)", "about": "Part of a network of reactions for the thermal atomic layer deposition of Al3Sc on itself. The slab was cut from the crystal at rev-vdW-DF2's lattice (a = 4.094 Å), and is 7.3 Å thick, with its lowest 50% of atoms held and Al and Sc outermost. In rev-vdW-DF2 it had the lowest surface energy of 9 endings of 5 low-index faces that aren't polar, each in its smallest cell, at chemical potentials midway between those of the film's equilibria with its two neighbouring solids. In rev-vdW-DF2's tests of this slab with Cl, CO and an adatom, a finer k-mesh than the energies' moved an energy of adsorption by up to 0.03 eV (2.3%), a wider cell (where the site was the same) by 0.04 eV (2.8%), and more held layers by 0.11 eV (7.6%), where the percentages are of those energies' mean size.", "method": "Plane-wave PAW DFT in our DFT code. rev-vdW-DF2 made the structures and vibrations, from starts that learned potentials proposed, and r²SCAN+rVV10, optB88-vdW and RPBE are single points on those structures. optB88-vdW is close kin to rev-vdW-DF2, so their agreement shows little. RPBE has no dispersion, so it binds large fragments too weakly, to the slab and to each other. A star marks what is adsorbed. Energies are electronic, with no zero-point energy unless they say so. PET-MAD ran with D3 dispersion. The slab is Al48Sc16, with its lowest 32 atoms held, in a cell of 1.16 nm² by 27.5 Å, with a dipole correction. Its k-mesh is 2×2 shifted for structures and 3×3 shifted for energies, which are extrapolated from a Gaussian smearing of 0.2 eV. Each energy had a search for lower electronic states. rev-vdW-DF2's also tested for a magnet, and the other methods have spin only where it found one. In a bond or a structure the slab's atoms are marked (s) and the layer's (l), and z is from the slab's highest atom under the layer alone. Atoms count as bonded within 1.22 times the sum of their covalent radii plus 0.1 Å, and hollows of different stacking aren't told apart. Wavenumbers are with the slab held still, so by the reduced mass the stretch of a bond to one of its atoms is too low, by up to about half where that atom is much the lighter. The layer is held still too, so the stretch of a heavy atom's bond to one of its light atoms can be several times too low. The layer's copies are spectators, and whatever the equation names is added to them. Every structure has that same count, which stay whole on the slab but are arranged anew, and its energy is taken against the layer alone, as its own search arranged it, which needn't be the lowest way. What is added can squeeze the spectators into the rest of a small cell, which can cost more than on a wide face at this coverage. Only a metal atom that is added, bare or in a complex, may bond to spectators, and not if one of its ligands is their like. Any other bond to one counts as another species, and so as another step. Whether such a layer would form, or last at a process's temperature, isn't tested here. Each reactant and product is at its lowest found, in a cell of its own with the whole layer. But AlH(CH3)2* was sought by landing the free molecule, so a lower form may lie behind a barrier. A path may pass through such a form, and the values still count from the given one.", "the_layer_alone_in_rev-vdW-DF2": {"copies_by_their_bonds": {"C to 1 Al and 1 Sc": 10}}, "search": "The learned potential PET-MAD began 18 scans and 40 guesses with the bonds half made, tried tops in 80 further arrangements of the spectators, and refined the lowest. A further search put DFT's top on the clean face among the spectators. DFT tried only the lowest few paths, and a lower one may exist. Moves between sites, of the spectators too, are taken to be faster than the step.", "known_errors": ["Against 15 barriers of small molecules on Ru, Rh, Ir and NiAl, derived from measurements (three are those of functionals that match molecular beams, one of them RPBE), the mean absolute error was 0.41 eV (46% of the mean size) in rev-vdW-DF2, 0.50 (55%) in r²SCAN+rVV10, 0.35 (39%) in optB88-vdW and 0.16 (18%) in RPBE. On average rev-vdW-DF2 put the 7 from the gas 0.56 eV (77%) too low, the 5 splittings on the surface 0.29 eV (31%) too low and the 3 recombinations 0.28 eV (22%) too high. In rev-vdW-DF2, 29 differences between them of over 0.2 eV (0.87 on average) were 58% off, and 86% had the right sign. So rev-vdW-DF2 missed our pass mark (0.2 eV and 25%, with differences under 50% off and 85% right in sign). RPBE met it. Trends between faces are barely tested. No measured case had a halogen, a precursor or a large ligand, or was on Mo or a silicide.", "In all 26 whole reactions that were checked against tabulated enthalpies (of metal halides, carbonyls and RuO₄), all four methods put the way from the gaseous precursor to the film too far uphill, by a mean 1.6 to 1.9 eV a molecule (47% to 57% of the mean size). Their spread doesn't show this error, and how it's shared among the steps is unknown.", "That check is of clean faces. Among spectators only two values were checked, water's binding among O on Ru and CO's barrier to burning among O on Rh (with 0.44 of a layer, against the measured 0.5), and the mean absolute error was 0.18 eV (20% of the mean size) in rev-vdW-DF2, 0.33 (37%) in r²SCAN+rVV10, 0.18 (21%) in optB88-vdW and 0.27 (30%) in RPBE. These are too few for a pass.", "A lower arrangement may exist. A fragment that is no step's reactant has seldom had such a start.", "Of 161 random states and tops on covered faces, a search twice as long from another seed found one lower by over 0.1 eV for 29 (18%), by 1.12 eV at most, and only a higher one for 25. It found one for 1 of the 2 that had none.", "In 14 random cases with no spin in the narrower cells, VASP's r²SCAN+rVV10 gave the saddles' heights over their two ends within 0.008 eV of this program's on average (1.0% of their mean size), and 0.04 eV at worst."], "outcome": "The top is a saddle that was converged on DFT's forces, with a negative curvature along its mode. DFT relaxations from its two sides gave the structures before and after it. Those could stop at 0.05 eV/Å, so either may be a shelf and no true minimum.", "top_above_the_reactants_eV": {"covered": {"rev-vdW-DF2": 0.96, "r²SCAN+rVV10": 0.89, "optB88-vdW": 1.09, "RPBE": 1.46, "range": "0.57 eV, 52% of their mean size (0.20 eV without RPBE)"}, "clean": {"rev-vdW-DF2": 0.0, "r²SCAN+rVV10": 0.0, "optB88-vdW": 0.01, "RPBE": 0.0}}, "top_above_the_free_molecule_eV": {"covered": {"rev-vdW-DF2": 0.38, "r²SCAN+rVV10": 0.29, "optB88-vdW": 0.37, "RPBE": 1.49, "range": "1.20 eV, 190% of their mean size (0.09 eV without RPBE)", "signs": "agree"}, "clean": {"rev-vdW-DF2": -1.62, "r²SCAN+rVV10": -1.81, "optB88-vdW": -1.59, "RPBE": -0.89}}, "top_above_the_products_eV": {"covered": {"rev-vdW-DF2": 0.93, "r²SCAN+rVV10": 0.93, "optB88-vdW": 1.04, "RPBE": 1.08, "range": "0.15 eV, 15% of their mean size (0.11 eV without RPBE)"}, "clean": {"rev-vdW-DF2": 0.3, "r²SCAN+rVV10": 0.33, "optB88-vdW": 0.31, "RPBE": 0.31}}, "reaction_energy_eV": {"covered": {"rev-vdW-DF2": 0.02, "r²SCAN+rVV10": -0.04, "optB88-vdW": 0.05, "RPBE": 0.38, "range": "0.42 eV, 343% of their mean size (0.09 eV without RPBE)", "signs": "differ"}, "clean": {"rev-vdW-DF2": -0.3, "r²SCAN+rVV10": -0.33, "optB88-vdW": -0.31, "RPBE": -0.32}}, "rise_of_the_top_from_the_clean_face_eV": {"rev-vdW-DF2": 2.0, "r²SCAN+rVV10": 2.1, "optB88-vdW": 1.96, "RPBE": 2.38, "range": "0.42 eV, 20% of their mean size (0.14 eV without RPBE)", "signs": "agree"}, "rates": {"about": "By transition-state theory, at kT/h over the highest in free energy of the top and the two sides, with no tunnelling, diffusion or count of equivalent paths. Where two fragments meet, a constant is per site, and is to be multiplied by both coverages. The adsorbate's atoms vibrate harmonically on a rigid slab, with imaginary modes and those under 50 cm⁻¹ raised to that, which understates the entropy of what is loosely bound. They leave out the layer's own vibrations and the entropy of its arrangements.", "°C": [200, 300, 400], "forward": {"rev-vdW-DF2_zero_point_change_to_the_top_eV": -0.05, "rev-vdW-DF2_prefactor_over_the_top_at_300_°C_per_s": "5.0e+11", "log10_rate_constant_per_s": {"rev-vdW-DF2": [2.1, 3.8, 4.9], "r²SCAN+rVV10": [2.8, 4.3, 5.4], "optB88-vdW": [0.6, 2.6, 3.9], "RPBE": [-3.3, -0.7, 1.2], "range": [6.1, 5.0, 4.2], "range_without_RPBE": [2.2, 1.7, 1.5]}}, "backward": {"rev-vdW-DF2_zero_point_change_to_the_top_eV": -0.06, "rev-vdW-DF2_prefactor_over_the_top_at_300_°C_per_s": "4.3e+12", "log10_rate_constant_per_s": {"rev-vdW-DF2": [3.3, 5.0, 6.2], "r²SCAN+rVV10": [3.4, 5.0, 6.2], "optB88-vdW": [2.2, 4.0, 5.4], "RPBE": [1.8, 3.7, 5.1], "range": [1.6, 1.3, 1.1], "range_without_RPBE": [1.2, 1.0, 0.8]}}, "from_the_gas": {"about": "Of an ideal gas that is trapped at every collision, and then either leaves or takes this step, on 15 sites a nm². It assumes a free way to where the path begins, which may be a ready hole in the layer, so the real chance may be orders of magnitude lower.", "collisions_per_site_and_s_at_10_Pa": [11000.0, 9600.0, 8900.0], "log10_chance_per_collision_if_the_way_in_is_free": {"rev-vdW-DF2": [-9.3, -8.4, -7.8], "r²SCAN+rVV10": [-8.3, -7.7, -7.2], "optB88-vdW": [-9.2, -8.4, -7.8], "RPBE": [-21.2, -18.3, -16.2], "range": [12.9, 10.6, 9.0], "range_without_RPBE": [1.0, 0.7, 0.6]}}}, "in_rev-vdW-DF2": {"apart": {"AlH(CH3)2*": "it lies clear of the slab", "Al(CH3)2*": "Al to 1 Al", "H*": "H to 1 Al and 1 Sc"}, "along_the_path": {"before": {"eV_against_the_top_on_the_structures_mesh": -0.91, "parting_Al1–H10_Å": 1.61, "bonded": "it lies clear of the slab"}, "top": {"eV_against_the_top_on_the_structures_mesh": 0.0, "parting_Al1–H10_Å": 2.27, "bonded": "Al to 1 Al; H to 1 Al"}, "after": {"eV_against_the_top_on_the_structures_mesh": -0.19, "parting_Al1–H10_Å": 3.44, "bonded": "Al to 1 Al; H to 1 Al and 1 Sc"}}, "at_the_top": {"bonds_to_the_slab_Å": {"Al1–Al(s)": [2.81], "H10–Al(s)": [1.92]}, "own_bonds_Å": {"Al1–C2": 2.0, "Al1–C6": 2.0}, "bader_charge_e": -0.62, "bader_charges_e": {"Al1": 1.55, "C2": -0.67, "C6": -0.67}, "work_function_eV": {"the_layer_alone": 3.47, "with_it": 3.68}, "wavenumbers_cm-1": "538i 58 76 100 131 147 150 204 236 315 544 556 576 621 673 695 751 868 1170 1184 1390 1397 1404 1418 2901 2923 2960 2989 3038 3067", "to_the_nearest_spectators_Å": ["Al1–H(l) 2.65", "H10–H(l) 2.66", "Al1–H(l) 2.67"], "structure_Å": "Al1 0.00 0.00 2.79; C2 0.83 -1.24 4.13; H3 0.87 -2.31 3.93; H4 0.23 -1.09 5.05; H5 1.86 -0.91 4.36; C6 -0.89 1.21 4.11; H7 -1.53 0.54 4.71; H8 -0.07 1.53 4.79; H9 -1.48 2.10 3.87; H10 1.35 1.04 1.29; Al(s) 0.07 0.40 0.00; H(l) -0.37 -2.48 1.90; H(l) 2.49 3.35 1.94; H(l) -2.46 0.85 2.22"}}, "notes": ["AlH(CH3)2* is bound differently on the clean face (Al to 2 Al and 1 Sc; C to 1 Sc; H to 1 Al and 1 Sc), so the two faces' values are of unlike states."], "doubts": ["Some of these results are doubtful; see the notes after them."], "notes_on_the_results": {"doubts": ["In rev-vdW-DF2 1 of 6 starts of AlH(CH3)2* on the clean face didn't stay as they were. The lowest of those became Al(CH3)2* + H*, 0.02 eV below the given state, which may be short-lived."]}, "run_times": ["a search for a fragment's layers with the learned potential PET-MAD (128 atoms): 4,426 s on 16 vCPUs (AMD EPYC).", "anneals by molecular dynamics, and relaxations with a learned potential, and not DFT (104 atoms): 67 s on one shared H100.", "relaxations with a learned potential, and not DFT (104 atoms): 1 s on one shared H100.", "rev-vdW-DF2 relaxation of a slab in our DFT code, 5 runs (104 atoms): 49 to 255 s each on 16 vCPUs (AMD EPYC, Intel Xeon).", "rev-vdW-DF2 single point on a slab in our DFT code, with a search for lower electronic states, 4 runs (104 to 114 atoms): 24 to 426 s each on 16 vCPUs (AMD EPYC, Intel Xeon).", "a search for a fragment's poses with the learned potential PET-MAD (74 atoms): 1,032 s on 16 vCPUs (AMD EPYC).", "a search for a step's saddles with the learned potential PET-MAD, 3 runs (74 to 114 atoms): 1,008 to 2,069 s each on 16 vCPUs (AMD EPYC, Intel Xeon).", "a search for a fragment's poses among spectators with the learned potential PET-MAD (114 atoms): 769 s on 16 vCPUs (AMD EPYC).", "rev-vdW-DF2 search for a saddle and its ends in our DFT code, with the learned potential PET-MAD choosing the steps, 4 runs (114 atoms): 186 to 1,246 s each on 16 vCPUs (AMD EPYC, Intel Xeon).", "r²SCAN+rVV10 single point on a slab in our DFT code, with a search for lower electronic states, 2 runs (104 to 114 atoms): 129 to 173 s each on 16 vCPUs (Intel Xeon).", "optB88-vdW single point on a slab in our DFT code, with a search for lower electronic states, 2 runs (104 to 114 atoms): 58 to 139 s each on 16 vCPUs (AMD EPYC, Intel Xeon).", "RPBE single point on a slab in our DFT code, with a search for lower electronic states, 2 runs (104 to 114 atoms): 27 to 29 s each on 16 vCPUs (AMD EPYC).", "rev-vdW-DF2 relaxation of a held top in our DFT code, with the learned potential PET-MAD choosing the steps (114 atoms): 182 s on 16 vCPUs (Intel Xeon).", "rev-vdW-DF2 force constants of an adsorbate by finite differences in our DFT code, 2 runs (114 atoms): 323 to 351 s each on 16 vCPUs (AMD EPYC)."]}